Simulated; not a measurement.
{"formula": "Y(HCO2)3", "space_group": "R3m", "property": "dielectric response", "method": {"name": "r²SCAN perturbation theory, at 0 K", "program": "dft"}, "notes": ["Harmonic stretches of bonds to H lie several per cent above the real ones.", "Any group that turns in the real crystal, and would add to the static permittivity, is held here in one orientation.", "The indices and the reflectance, at normal incidence, hold well below the gap and above the vibrations, and the polarisability is by Clausius and Mossotti's relation. A single permittivity is a mean over directions, and the single index and the reflectance follow from the mean electronic permittivity. The principal indices are listed lowest first, and the birefringence is their spread.", "Tensors have x along a and y in the plane of a and b, and a Born tensor is that of the atom at its site's listed position, with a row for each direction of the field. An element's sites are numbered in the structure's order.", "The listed frequencies are harmonic, at Γ and transverse, with each degenerate set given once. Stability away from Γ wasn't calculated.", "The static permittivity is for a cell that keeps its shape, so it leaves out any part from a piezoelectric strain.", "The remaining notes are on the crystal's structure and ground state.", "The gap in r²SCAN is typically 20 to 30% too narrow, by our tests."], "values": {"static_permittivity": 7.34, "electronic_permittivity": 2.96, "ionic_permittivity": 4.38, "refractive_index": 1.72, "principal_refractive_indices": [1.712, 1.724, 1.724], "birefringence": 0.012, "reflectance_below_the_gap": 0.07, "electronic_polarisability_Å3_per_formula_unit": 11.6, "static_permittivity_tensor": [[7.71, 0, 0], [0, 7.71, 0], [0, 0, 6.58]], "electronic_permittivity_tensor": [[2.97, 0, 0], [0, 2.97, 0], [0, 0, 2.93]], "born_charges_e": [{"site": "Y", "mean": 4.08, "tensor": [[4.22, 0, 0], [0, 4.22, 0], [0, 0, 3.81]]}, {"site": "H", "mean": 0.15, "tensor": [[0.07, 0.06, -0.04], [0.06, 0.14, 0.02], [-0.05, 0.03, 0.23]]}, {"site": "C", "mean": 1.54, "tensor": [[2.42, -1.2, 0.72], [-1.2, 1.04, -0.41], [0.51, -0.3, 1.16]]}, {"site": "O1", "mean": -1.49, "tensor": [[-1.94, 0.75, -0.92], [0.75, -1.07, 0.53], [-0.37, 0.21, -1.48]]}, {"site": "O2", "mean": -1.55, "tensor": [[-2.22, 0.83, 0.22], [0.83, -1.26, -0.13], [-0.21, 0.12, -1.19]]}], "infrared_active_frequencies_cm-1": [154, 175, 181, 208, 244, 266, 270, 315, 327, 784, 786, 1112, 1381, 1387, 1437, 1461, 1597, 1601, 3066, 3068], "permittivity_that_each_adds": [0.29, 1.07, 0.12, 0.12, 2.16, 0.21, 0.02, 0.02, 0.0, 0.0, 0.05, 0.0, 0.01, 0.03, 0.01, 0.05, 0.02, 0.2, 0.0, 0.0], "other_optical_frequencies_cm-1": [143, 246, 293, 1099], "highest_polar_longitudinal_frequency_cm-1": 3068}, "structure": {"cell": {"a": 10.361, "c": 3.963}, "sites": [["Y", "3a", 0, 0, 0], ["H", "9b", 0.1612, 0.8388, 0.4754], ["C", "9b", 0.1796, 0.8204, 0.2119], ["O", "9b", 0.1315, 0.8685, 0.9831], ["O", "9b", 0.2492, 0.7508, 0.1608]], "relaxed_in": "r²SCAN", "starting_structure": "a calculated one from the Materials Project"}, "ground_state": {"method": "r²SCAN", "program": "dft", "energy_above_hull_meV_per_atom": 129, "magnetic_order": "none"}, "notes_on_the_results": {"notes": ["Of the 4.38 that the ions add to the mean permittivity, 2.16 comes from the vibration at 244 cm⁻¹ (kinetic energy 57% O and 31% Y) and 1.07 from that at 175 cm⁻¹ (60% Y, 27% O and 12% C). The lowest vibration that adds 0.1 or more is at 154 cm⁻¹ (62% O, 21% C and 14% Y), and adds 0.29. The polar vibrations' mean frequency, weighted by what each adds and taken over inverse squares, is 216 cm⁻¹.", "The lowest optical vibration's kinetic energy is 93% O, and the highest one's 92% H."], "on_the_method": {"known_error": "In our tests against measurements, in r²SCAN, electronic permittivities of main-group and closed-shell compounds were typically 4% too high (65 crystals), and static ones under 20 were 4% off (85, mostly measured at room temperature), but no tested crystal was molecular or hydrogen-bonded."}}, "run_times": {"this_property": ["r²SCAN DFPT Γ-point phonons, permittivity and Born charges with their ground state (13 atoms, 112 k-points, further k-points of its own for the field's response): 20 s on 16 vCPUs (Intel Xeon)."]}}